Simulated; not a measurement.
{"formula": "Mg2CdZnSe4", "space_group": "I-42m", "property": "point defect", "of": {"defect": "Mg vacancy"}, "method": {"name": "r²SCAN+rVV10 supercell at one k-point, searched from several starting structures in PBEsol, corrected for its size, and set against HSE06's band edges", "program": "VASP 6.6.1, with our DFT code for the band edges and the permittivity, and pydefect 0.10.1 for the correction", "known_error": "This sort of defect wasn't checked systematically, but donors' levels deeper than 0.1 eV were 0.4 eV from measured ones on average, and anion vacancies' 0.6 eV, and localised holes were up to 0.8 eV too deep; formation energies were 0.5 eV off for Schottky and Frenkel pairs, nearly all in halides, and a like calculation of neutral oxygen vacancies was 0.8 eV off."}, "notes": ["Charges from +4 to −2 were calculated, in a supercell of 48 atoms whose images lie 11.0 Å apart. There, at one mean-value k-point, away from Γ, VASP relaxed 42 defect structures with PBEsol, and then, with r²SCAN+rVV10, the best at each charge that the defect held. A relaxation stops, often at its first step in the second functional, once it is predicted to gain under 4 meV more in the first or 8 meV in the second, and that gain is counted. One that runs out of steps may have up to 50 meV left. The size correction (after Kumagai and Oba) uses a static permittivity of 7.9 to 8.1 by axis.", "At a charge of 0 or above, the vacancy's holes can bond the anions around it in many ways. So further starting structures brought those anions together, or moved one towards the empty site. The most promising new structures, if any, were also relaxed in r²SCAN+rVV10, and count where it finds them clearly lower. A still lower one isn't ruled out.", "The remaining notes are on the crystal's structure and ground state.", "The gap in r²SCAN+rVV10 is typically 20 to 30% too narrow, by our tests."], "caution": "Some of these results are doubtful; see the notes after them.", "structure": {"cell": {"a": 5.918, "c": 11.706}, "sites": [["Mg", "4d", 0, 0.5, 0.25], ["Cd", "2a", 0, 0, 0], ["Zn", "2b", 0, 0, 0.5], ["Se", "8i", 0.2359, 0.2359, 0.3755]], "relaxed_in": "r²SCAN+rVV10", "starting_structure": "a calculated one from the Alexandria database"}, "values": {"host_band_gap_eV": 2.71, "stable_charges": [2, 0, -1, -2], "further_charges_may_be_stable": true, "transition_levels": [{"charges": "+2/0", "above_valence_band_eV": 0.59, "below_conduction_band_eV": 2.13}, {"charges": "0/-1", "above_valence_band_eV": null, "below_conduction_band_eV": null}, {"charges": "-1/-2", "above_valence_band_eV": 1.55, "below_conduction_band_eV": 1.17, "kind": "hole localised at the defect"}], "formation_energy_with_fermi_level_at_valence_band_top_eV": {"+4": 1.9, "+3": 1.34, "+2": 1.25, "0": 2.42, "-1": 3.07, "-2": 4.62}, "formation_energy_with_fermi_level_in_mid_gap_eV": 1.72, "growth_for_these_energies": {"favours_the_defect": "most", "chemical_potentials_from_elements_at_0_K_eV": {"Mg": -2.88}, "in_equilibrium_with": ["the phases into which the crystal would decompose, in its place", "solid MgSe from the Materials Project", "solid MgSe₂ from the Materials Project"]}, "opposite_growth": {"chemical_potentials_from_elements_at_0_K_eV": {"Mg": -1.49}, "in_equilibrium_with": ["the phases into which the crystal would decompose, in its place", "elemental Cd", "solid CdSe from the Materials Project", "solid MgSe from the Materials Project"], "adds_to_formation_energy_eV": 1.39}, "unpaired_electrons": {"+2": 0, "0": 0, "-1": 1, "-2": 0}, "capture_of_a_carrier": {"charge_before": -1, "captures": "electron", "zero_phonon_line_eV": 1.17, "relaxation_energy_eV": 0.5, "mean_phonon_energy_meV": 21, "huang_rhys_factor": 24.2, "classical_barrier_to_nonradiative_capture_eV": 0.22, "emission_peak_if_radiative_eV": 0.67, "emission_width_at_300_K_eV": 0.39}}, "ground_state": {"method": "r²SCAN+rVV10", "program": "our DFT code", "energy_above_hull_meV_per_atom": 20, "magnetic_order": "none"}, "notes_on_the_results": {"notes": ["Aligned by the mean electrostatic potential, HSE06's valence-band top lies 0.32 eV below r²SCAN+rVV10's, and its conduction-band bottom 0.17 eV above r²SCAN+rVV10's, whose gap is 2.22 eV with the supercell's settings. Unless it is said below, a deep level stays put while those edges move, so its depth changes by that edge's shift.", "The level (+2/0) takes more than one electron at once, and there the charge +1 lies at most 0.59 eV higher (which is what a free hole adds to the charge of 0), so the size of any negative U isn't known. The level (0/−1) isn't settled, since if the localised hole comes out too deep, it comes out too near the valence band. The crossing (0/−2) doesn't depend on that, and lies 1.10 eV above the valence-band top. At the level (−1/−2) the hole is localised on a single Se (one with 1 Cd, 1 Mg and 1 Zn neighbours). Its energy is taken from the orbital that it empties, in the distorted cell with that orbital filled, since r²SCAN would spread it out, and moves with the valence-band top from r²SCAN to HSE06.", "At a charge of −2, its 4 nearest Se (at first 2.56 Å away) move about 0.15 Å inwards. At a charge of 0, one Se atom nearby moves 1.3 Å towards the site, and then has 1 Se at 2.44 Å, 1 Mg at 2.68 Å and 1 Cd at 2.73 Å. At a charge of +2, one Se atom nearby moves 3.2 Å, into the empty site, and then has 3 Se at 2.57 to 2.62 Å. At a charge of −1 the defect has the localised hole. 70% of its orbital is on one Se. The Se's bond to Zn, of 2.39 Å, lengthens by 0.09 Å, its bond to Mg, of 2.51 Å, lengthens by 0.10 Å, and its bond to Cd, of 2.58 Å, lengthens by 0.11 Å. The Se moves 0.37 Å relative to those neighbours.", "At a charge of +4 it or the atoms near it can rearrange, but the best such structure that was found misses being stable by 0.64 eV where it comes nearest: one Se atom nearby moves 2.0 Å towards the site, and then has 2 Se at 2.31 to 2.40 Å, while one other Se atom moves 2.0 Å towards the site, and 4 atoms have between them formed 3 Se–Se bonds of 2.31 to 2.40 Å.", "These energies put the crystal 20 meV per atom above its competing phases of other formulas, which is within the functional's error, so it is taken as level with them, which narrows the chemical potentials' range or fixes them.", "At a charge of −1 the defect can capture an electron from the conduction-band bottom, which frees 1.17 eV. The atoms then move, by 5.4 amu^½ Å in mass-weighted distance, and give 0.50 eV to phonons, so the emission peaks at 0.67 eV. Of that relaxation, 0.11 eV is the correction for the cell's size, mostly for the ions' polarisation beyond it. The motion and its forces are only those within the cell. By the forces that set off that motion, the phonons' mean energy is 21 meV, and so the Huang–Rhys factor is 24. That makes the band 0.24 eV wide at half its height in the cold, and 0.39 eV at 300 K. The two states' parabolas cross 0.22 eV up, which is the classical barrier to capture without light. Any error in HSE06's gap passes into these energies. Stiff modes rule the phonons' mean energy, so the Huang–Rhys factor is a lower bound. In our tests in GaN, this method's emission peaks were 0.15 to 0.9 eV too low.", "These numbers aren't settled, and are only for information. Counted from the valence-band top, the runs put the level (0/−1) at 0.65 eV.", "With the Fermi level less than 0.40 eV below the conduction-band bottom its energy is below zero, so it would form until it had pushed the Fermi level back.", "The size correction reaches 2.7 eV, so the energy at a charge of +4 is less sure. At a charge of +2 it has in effect become Se on Mg's site beside a vacancy of Se. No barrier to that change was calculated, so a plain vacancy may persist, with other levels. Only the nearest neighbours are listed, so longer bonds may be left out. HSE06 often makes so wide a gap too narrow, by a few tenths of an eV or, in the widest, by over 2 eV, so levels may lie further from one edge or both than is given, and one just inside the true gap may be missed. The edges' error also passes into the formation energies of charged states, and of those with a shallow or localised carrier."]}, "run_times": {"this_property": ["Our DFT code, r²SCAN single point, 2 runs (8 atoms): 6 s (75 k-points) and 11 s (200 k-points) on 4 vCPUs.", "Our DFT code, r²SCAN single point with band energies, 3 runs (8 atoms): from 5 s (75 k-points, bands at 3 k-points) to 17 s (75 k-points, bands at 49 k-points) on 4 vCPUs, summing to 30 s.", "Our DFT code, HSE06 single point (8 atoms, 75 k-points): 55 s on 16 vCPUs (AMD EPYC).", "Our DFT code, r²SCAN DFPT Γ-point phonons, permittivity and Born charges with their ground state (8 atoms, 75 k-points, further k-points of its own for the field's response): 23 s on 16 vCPUs (AMD EPYC).", "pydefect, finite-size charge corrections, 47 runs: 2 to 5 s each on 4 vCPUs, summing to 2.2 min.", "Its runs, timed or not, include those on the perfect crystal, and any on an element, but not those behind its hull of competing phases."]}}